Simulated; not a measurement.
{"formula": "AuV2O6", "space_group": "P-1", "property": "electronic permittivity and Born charges", "method": {"name": "HSE06 perturbation theory, with the ions held, on the structure from r²SCAN+U (U = 1 eV on V), in its magnetic order", "program": "dft", "known_error": "In our tests of HSE06 on 15 magnetic insulators, beside four in which it gave no value or didn't finish, the electronic permittivity was typically 6% from the measured one, and no crystal's mean error was much over 10%, except in two compounds of Eu, whose values were 20 and 51% too high, but no tested crystal had a moment on a 4d or 5d metal."}, "notes": ["The indices and the reflectance, at normal incidence, hold well below the gap and above the vibrations, and the polarisability is by Clausius and Mossotti's relation. A single permittivity is a mean over directions, and the single index and the reflectance follow from the mean electronic permittivity. The principal indices are listed lowest first, and the birefringence is their spread.", "Tensors have x along a and y in the plane of a and b, and a Born tensor is that of the atom at its site's listed position, with a row for each direction of the field. An element's sites are numbered in the structure's order.", "The structure's stability wasn't tested in HSE06.", "The values leave out spin–orbit coupling.", "The remaining notes are on the crystal's structure and ground state.", "r²SCAN+U can choose the wrong magnetic order, or give one to a crystal that really has none."], "caution": "Some of these results are doubtful; see the notes after them.", "structure": {"cell": {"a": 3.641, "b": 5.15, "c": 6.761, "alpha": 79.6, "beta": 87.22, "gamma": 79.11}, "sites": [["Au", "1a", 0, 0, 0], ["V", "2i", 0.2207, 0.5481, 0.6759], ["O", "2i", 0.1342, 0.8537, 0.7367], ["O", "2i", 0.2632, 0.3219, 0.8875], ["O", "2i", 0.2635, 0.4851, 0.3954]], "relaxed_in": "r²SCAN+U (U = 1 eV on V)", "starting_structure": "a guess, made by putting other elements into another crystal's structure, and relaxing or resizing it with learned potentials"}, "values": {"electronic_permittivity": 5.79, "refractive_index": 2.41, "principal_refractive_indices": [2.068, 2.39, 2.718], "birefringence": 0.65, "reflectance_below_the_gap": 0.17, "electronic_polarisability_Å3_per_formula_unit": 18.0, "electronic_permittivity_tensor": [[4.76, 0.72, -0.69], [0.72, 7.04, -0.3], [-0.69, -0.3, 5.57]], "born_charges_e": [{"site": "Au", "mean": 2.12, "tensor": [[1.5, 0.24, -0.24], [0.47, 2.75, 0.98], [-0.59, 0.17, 2.09]]}, {"site": "V", "mean": 5.02, "tensor": [[5.87, 0.06, -0.43], [0.14, 4.63, -0.99], [-0.15, 0.83, 4.55]]}, {"site": "O1", "mean": -1.83, "tensor": [[-0.69, -0.13, -0.02], [0.11, -3.79, -1.2], [0.08, -1.19, -1.0]]}, {"site": "O2", "mean": -1.61, "tensor": [[-1.18, -0.19, 0.26], [-0.45, -1.73, 1.85], [0.32, 1.16, -1.93]]}, {"site": "O3", "mean": -2.63, "tensor": [[-4.75, 0.14, 0.3], [-0.04, -0.49, -0.14], [0.04, -0.88, -2.66]]}]}, "ground_state": {"method": "r²SCAN+U", "program": "dft", "energy_above_hull_meV_per_atom": 51, "magnetic_order": "antiferromagnetic"}, "notes_on_the_results": {"notes": ["Where the gap without exact exchange is narrow or closed, as it is here, HSE06's electronic permittivity can be far off.", "The remaining notes are on the crystal's structure and ground state.", "The crystal has moments on Au, which has no U, and in our tests on such compounds the gap in r²SCAN+U was typically a third of HSE06's."]}, "run_times": {"this_property": ["HSE06 single point (18 atoms, 36 k-points, spin-polarised): 52 s on 16 vCPUs (Intel Xeon).", "HSE06 DFPT permittivity and Born charges with their ground state (18 atoms, 36 k-points, further k-points of its own for the field's response, spin-polarised): 11 min on 32 vCPUs (Intel Xeon).", "Together these used 6.1 vCPU-hours."]}}